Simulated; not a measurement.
{"formula": "NdB6", "space_group": "Pm-3m", "property": "relaxed structure and ground state", "method": {"name": "rev-vdW-DF2", "program": "VASP 6.6.1", "in_general": "The crystal is relaxed with density functional theory in VASP, a plane-wave PAW code, using rev-vdW-DF2, a nonlocal van der Waals functional, with spin. DFT starts from a learned potential's guess (PET-MAD or PET-OMat) where that lies near the starting structure, and from the starting structure too where the guess goes far. A few collinear magnetic orders are tried wherever a moment survives, and the relaxation keeps the starting symmetry unless such an order lowers it. All this is at 0 K, for perfectly ordered crystals, without zero-point energy, spin–orbit coupling or a Hubbard U. VASP gives the energies, forces and stresses, and our own optimiser moves the atoms and the cell, with the stress corrected for the finite cutoff.", "caveats": ["Holding 4f in the core can leave false steps in formation energy against La and Lu, which keep it in the valence. We haven't measured them in rev-vdW-DF2. A frozen 4f shell overstates the lanthanides' contraction. In our r²SCAN tests against measured cells, insulators' volumes were typically 2% too large with Pr or Nd and 1 to 2% too small with Dy to Tm, against 0.5% too large with Y, La or Lu.", "Our PAW files hold the 4f electrons of Nd in the core, as those of a trivalent ion, so its 4f moments and levels are left out unless a method treats that shell by name."]}, "notes": ["Nd is calculated as trivalent, with its 4f electrons held in the core, so their moment and levels are left out.", "Holding 4f in the core can leave false steps in formation energy against La and Lu, which keep it in the valence. We haven't measured them in rev-vdW-DF2. A frozen 4f shell overstates the lanthanides' contraction. In our r²SCAN tests against measured cells, insulators' volumes were typically 2% too large with Pr or Nd and 1 to 2% too small with Dy to Tm, against 0.5% too large with Y, La or Lu."], "values": {"volume_Å3_per_atom": 10.02, "density_g_per_cm3": 4.95, "formation_energy_eV_per_atom": -0.486, "band_gap_eV": 0.0, "magnetic_order_without_4f_moments": "none"}, "structure": {"cell": {"a": 4.123}, "sites": [["Nd", "1a", 0, 0, 0], ["B", "6f", 0.1993, 0.5, 0.5]], "relaxed_in": "rev-vdW-DF2", "starting_structure": "a measured one from the Crystallography Open Database", "before_relaxation": {"space_group": "Pm-3m", "cell": {"a": 4.128}, "sites": [["Nd", "1a", 0, 0, 0], ["B", "6f", 0.207, 0.5, 0.5]]}}, "measured": ["Measured at an unlisted temperature: a = 4.128 Å (Blum and Bertaut, Acta Crystallographica 7, 81, 1954; COD 2311004). The relaxed volume is 0.4% smaller. In the measured cell, the relaxed fractional coordinates put every atom within 0.04 Å of its measured place."], "notes_on_the_results": {"notes": ["Relaxed NdB₆: space group Pm-3m, 7 atoms in the primitive cell, 10.02 Å³ per atom, 4.95 g/cm³", "Neighbours: Nd has 24 B at 3.03 Å. B has 5 B (1 at 1.64 and 4 at 1.75 Å) and 4 Nd at 3.03 Å.", "Formation energy: −0.486 eV per atom, from double hcp Nd (space group P6_3/mmc) and α-rhombohedral B (space group R-3m).", "Magnetism: no moments survive from a start with parallel spins. Nd's 4f moment is left out, since its 4f electrons are held in the core.", "Band gap (rev-vdW-DF2): none, so it is a metal. The density of states at the Fermi level, averaged over about 0.1 eV, is 0.11 per eV per atom."]}, "run_times": {"this_calculation": ["VASP, rev-vdW-DF2 single point, 2 runs (7 atoms): 14 s (5×5×5 k-mesh, spin-polarised, light settings) and 24 s (686 k-points) on 16 vCPUs.", "The learned potential PET-OMat, finite-difference Hessian to precondition DFT's relaxation (7 atoms): 13 s on 4 vCPUs (AMD EPYC).", "VASP, rev-vdW-DF2 relaxation (7 atoms, 7×7×7 k-mesh, 3 steps): 31 s on 16 vCPUs (AMD EPYC).", "VASP, rev-vdW-DF2 single point with band energies (7 atoms, 686 k-points, bands at 78 k-points): 31 s on 16 vCPUs (AMD EPYC).", "Together these used 28 vCPU-minutes."]}}